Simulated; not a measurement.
{"formula": "HfZn2", "space_group": "Fd-3m", "property": "phonon-limited electrical resistivity", "method": {"name": "An attempt at harmonic phonons and their coupling to each spin's electrons by linear response in PBEsol, without spin–orbit coupling, and then at the Boltzmann equation with the spins held as they came out, whose result our own script scales to the converged plasma energies", "program": "dft"}, "notes": ["Magnons and disorder of the spins are left out. They add to the resistivity and mix the two spins' currents, the more so the nearer the ordering temperature is, which isn't calculated here.", "These numbers are for spins that are held in order, which can itself make directions differ. If the real crystal orders only below 300 K, or not at all, then at 300 K its current isn't polarised, and any disordered moments may scatter more than the phonons do.", "It's in PBEsol since we don't run r²SCAN's linear response on magnets.", "The remaining notes are on the crystal's structure and ground state.", "r²SCAN can give a metal moments that are too large, or that the real one lacks, and can choose the wrong order."], "caution": "Some of these results are doubtful; see the notes after them.", "structure": {"origin_choice": 2, "cell": {"a": 7.287}, "sites": [["Hf", "8a", 0.125, 0.125, 0.125], ["Zn", "16d", 0.5, 0.5, 0.5]], "relaxed_in": "r²SCAN", "starting_structure": "a measured one from the Crystallography Open Database"}, "values": {"resistivity_300K_microohm_cm": null}, "ground_state": {"method": "r²SCAN", "program": "dft", "energy_above_hull_meV_per_atom": 0, "magnetic_order": "ferromagnetic"}, "notes_on_the_results": {"notes": ["No value is given. PBEsol loses or turns 44% of its moments, so the response would be of another state than the ground state's. Either state may be the real one.", "The run's numbers follow all the same. They may be far off.", "The DFT code relaxed the crystal again in PBEsol, starting from the ground state's magnetic order, where its volume is 2.2% smaller. The moments within its atoms' spheres are 42% below the ground state's, and its net moment is 0.61 μB per formula unit, against the ground state's 1.03. Linear response gave its harmonic phonons and their coupling to each spin's electrons, on a mesh that stands for a supercell 13 Å wide.", "With the spins held as they came out, the Boltzmann equation gives a perfect crystal 40.9 μΩ cm from phonons at 300 K. The mean free path, weighted by the current, is 3.96 nm.", "Carriers, in PBEsol: those of the majority spin have a plasma energy of 2.82 eV and 0.26 states per eV per atom, with λ = 0.39 and λ_tr = 0.44. Those of the minority have a plasma energy of 3.15 eV and 0.59 states per eV per atom, with λ = 0.87 and λ_tr = 0.92. λ_tr counts each collision by how much it turns the current.", "By Ziman's formula, each spin's conductivity goes as its plasma energy squared over λ_tr. If only phonons scatter, and no collision flips a spin, the current's spin polarisation is then +25%.", "By Drude's formula, the resistivity is scaled from the plasma energies on the Fermi surface's mesh to the converged ones. On half as many points along each axis of that mesh, it differs by 4%. For any spin that carries much of the current, the full mesh's density of states is within 3% of the converged one. The phonons' own mesh wasn't refined. At q = (0.5, 0.5, 0.5) in the reciprocal axes of the cell that is given, where a distortion would double the primitive cell, the phonons are merely interpolated, so an instability there could be missed."], "on_the_method": {"known_error": "It leaves out magnons and disorder of the spins, and in our tests it gave 0.24 to 0.79 times the measured resistivities of seven magnets that are ordered at 300 K, and Fe's current a polarisation of 21%, against 77% measured in a film (arXiv:2412.20531). Those runs had passed the checks that this one failed."}}, "run_times": {"this_property": ["PBEsol single point, 2 runs (6 atoms, spin-polarised): 5 s (5×5×5 k-mesh) and 7 s (1,024 k-points) on 4 vCPUs.", "PBEsol relaxation (6 atoms, 7×7×7 k-mesh, spin-polarised, 5 steps): 8 s on 4 vCPUs (AMD EPYC).", "PBEsol DFPT electron–phonon coupling with its ground state and Boltzmann resistivity (6 atoms, 432 k-points, 16-point q-mesh, 8,192-point fine k- and q-mesh, spin-polarised): 8.9 min on 60 vCPUs (AMD EPYC).", "Together these used 8.9 vCPU-hours."]}}